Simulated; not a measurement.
{"formula": "PbF2", "space_group": "Fm-3m", "property": "sound speeds, the Debye temperature, and rough estimates of the thermal conductivity", "method": {"name": "Christoffel's equation for sound, starting from the crystal as relaxed in PBEsol", "program": "dft", "run_in": "PBEsol", "by_quantity": ["Debye temperature, longitudinal speed of sound, transverse speed of sound: PBEsol, from the elastic constants"], "in_general": "The elastic constants, from strained cells in the ground state's own method, give the speeds and the Debye temperature. Cahill's model gives the conductivity of a glass, and Slack's formula a rough one for the crystal, with no scattering calculated and the anharmonicity guessed from Poisson's ratio. In our test on 51 measured crystals, with r²SCAN's elastic constants, Slack's was typically off by a factor of 2.6, either way. The ground state's own program gives the stresses. Our own scripts fit the elastic constants to them, and apply the published formulas."}, "structure": {"cell": {"a": 5.899}, "sites": [["Pb", "4a", 0, 0, 0], ["F", "8c", 0.25, 0.25, 0.25]], "relaxed_in": "PBEsol", "starting_structure": "a measured one from the Crystallography Open Database"}, "values": {"longitudinal_sound_speed_of_a_polycrystal_in_km/s": 3.7, "shear_sound_speed_of_a_polycrystal_in_km/s": 1.74, "Debye_mean_of_the_sound_speeds_in_km/s": 1.96, "highest_sound_speed_in_any_direction_in_km/s": 3.76, "lowest_sound_speed_in_any_direction_in_km/s": 1.67, "acoustic_impedance_of_a_polycrystal_in_MRayl": 29.3, "Debye_temperature_from_the_elastic_constants_in_K": 226, "least_lattice_thermal_conductivity_at_300_K_by_Cahill's_model_in_W/(m_K)": 0.57, "lattice_thermal_conductivity_at_300_K_by_Slack's_formula_in_W/(m_K)": 2.4}, "notes_on_the_results": {"notes": ["Sound, from the elastic constants by the DFT code's PBEsol: in a polycrystal 3.70 km/s lengthwise and 1.74 in shear, from a bulk modulus of 76.4 GPa, a shear modulus of 24.1 GPa and a density of 7.93 g/cm³. Its acoustic impedance is 29.3 MRayl.", "The three waves' speeds in km/s are 3.76, 1.67 and 1.67 along a. Over all directions they range from 1.67 to 3.76.", "Debye temperature: 226 K, from a mean speed of 1.96 km/s, which is over the single crystal's directions and weights the slowest waves most.", "Cahill's model gives 0.57 W/(m K) at 300 K for the conductivity that its lattice would have as a glass, which is roughly the least that it could have.", "Slack's formula gives 2.4 W/(m K) at 300 K, for 3 atoms in the primitive cell and a Grüneisen parameter of 2.20, which is only guessed from Poisson's ratio, 0.36. No scattering of phonons was calculated."]}, "run_times": {"this_calculation": ["PBEsol relaxation in a fixed cell for the elastic constants, 2 runs (3 atoms, 7×7×7 k-mesh, 3 steps): 4 s each on 4 vCPUs (Intel Xeon)."]}}